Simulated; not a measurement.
{"formula": "Bi2TaO5F", "space_group": "Pca2_1", "property": "refractive index and optical absorption", "method": {"name": "r²SCAN with spin–orbit coupling, by independent particles, with the shift that would give HSE06's gap without the coupling, and without excitons, local fields or phonons", "program": "dft", "known_error": "In our tests it missed 15 measured gaps of compounds of Tl, Pb or Bi by 0.4 eV on average, mostly too low, and eight refractive indices were 4% too high."}, "notes": ["Each transition is smeared by 0.1 eV, which limits how well an onset is placed.", "The onsets share the error of HSE06's gap. In our tests on 25 oxides of early transition metals to which it gave 2 to 4 eV, HSE06 missed the measured gap, mostly an edge of absorption, by 0.4 eV on average, and was usually too wide.", "The remaining notes are on the crystal's structure and ground state.", "With spin–orbit coupling a gap in r²SCAN is usually too narrow, so it needn't be nearer the real one than the gap without."], "caution": "The crystal's structure or ground state is in some doubt; see the notes after the results.", "structure": {"cell": {"a": 5.419, "b": 16.656, "c": 5.422}, "sites": [["Bi", "4a", 0.0014, 0.0759, 0], ["Bi", "4a", 0.0253, 0.577, 0.4605], ["Ta", "4a", 0.0077, 0.7506, 0.006], ["O", "4a", 0.0737, 0.6408, 0.0214], ["O", "4a", 0.2186, 0.7833, 0.2896], ["O", "4a", 0.2207, 0.2487, 0.2289], ["O", "4a", 0.2402, 0.5007, 0.7285], ["O", "4a", 0.2487, 0.9964, 0.7543], ["F", "4a", 0.0479, 0.1203, 0.5054]], "relaxed_in": "r²SCAN", "starting_structure": "a guess, made by putting other elements into another crystal's structure, and relaxing or resizing it with learned potentials"}, "values": {"refractive_index_at_long_wavelengths": 2.27, "electronic_permittivity": 5.14, "refractive_index_at_589_nm": 2.34, "refractive_index_at_589_nm_by_polarisation": {"along a": 2.39, "along b": 2.26, "along c": 2.38}, "birefringence_at_long_wavelengths": 0.115, "birefringence_at_589_nm": 0.128, "abbe_number": 23, "onset_of_direct_absorption_at_1_per_μm_eV": 4.11, "onset_above_band_gap_eV": 0.72, "onset_of_direct_absorption_at_10_per_μm_eV": 4.72, "direct_absorption_at_589_nm_per_μm": 0, "efficiency_of_an_ideal_solar_cell_0.5_μm_thick_by_direct_absorption_percent": 0.1}, "ground_state": {"method": "r²SCAN", "program": "dft", "energy_above_hull_meV_per_atom": 0, "magnetic_order": "none"}, "notes_on_the_results": {"notes": ["Every transition is moved up by 0.92 eV, which without the coupling would make the least direct gap 3.96 eV, as in HSE06. The coupling narrows r²SCAN's least direct gap by 0.57 eV, to 2.47 eV, which the shift makes 3.39 eV. It narrows r²SCAN's band gap by 0.57 eV, and the same change turns the 3.96 eV in HSE06 into 3.39 eV.", "Direct absorption that is under 1 per μm, but can still matter in a thick piece, begins at the least direct gap of 3.39 eV.", "Some polarisation reaches 1 per μm at 4.04 eV, and at 4.19 eV all of them do, a spread of 0.15 eV. By axis, it is first reached at 4.19 eV along a, 4.04 eV along b and 4.15 eV along c.", "Up to 10 eV, the mean ε₂, smoothed by 0.1 eV, has a peak of 7.5 at 6.1 eV.", "Without the coupling, by the same functional and shift, absorption would reach 1 per μm at 4.58 eV, which is 0.62 eV above its band gap of 3.96 eV; the spread between polarisations would be 0.14 eV; the index at 589 nm would be 2.29; the Abbe number would be 27.3; a film's efficiency would be 0.0%.", "The remaining notes are on the crystal's structure and ground state.", "The ground state's band edges weren't searched for again with spin–orbit coupling, so its gap with that may be too wide.", "Without spin–orbit coupling, a wide gap in r²SCAN of an oxide of Bi is typically within about 10% of the measured edge of absorption."]}, "run_times": {"this_property": ["r²SCAN single point (36 atoms, 18 k-points): 26 s on 4 vCPUs (AMD EPYC).", "r²SCAN single point (36 atoms, 100 k-points): 35 s on 16 vCPUs (Intel Xeon).", "HSE06 single point with band energies (36 atoms, 12 k-points, bands at 3 k-points): 48 s on 16 vCPUs (AMD EPYC).", "r²SCAN+SOC single point with band energies (36 atoms, 18 k-points, with a search for the band edges over many further k-points): 62 s on 16 vCPUs (AMD EPYC).", "r²SCAN+SOC single point with independent-particle optics (36 atoms, 36 k-points, 972-point k-mesh for the optics, 572 bands): 31 min on 16 vCPUs (AMD EPYC).", "r²SCAN single point with independent-particle optics (36 atoms, 36 k-points, 972-point k-mesh for the optics, 286 bands): 6.5 min on 16 vCPUs (AMD EPYC).", "r²SCAN single point with independent-particle optics (36 atoms, 32 k-points, 16-point k-mesh for the optics, 286 bands, k·p interpolation between the k-points): 3.8 min on 4 vCPUs (AMD EPYC).", "Together these used 11 vCPU-hours."]}}